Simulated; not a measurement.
{"formula": "Sr2CuZn3Ge4", "space_group": "P-4m2", "property": "Bader charges", "method": {"name": "r²SCAN, with Bader's analysis of the density", "program": "our DFT code", "known_error": "In our tests on over 100 crystals, our DFT code's and VASP's mean charges of an element differed by 0.01 e in the median, and by about 0.3 e at most, in perchlorates, where our DFT code's match a calculation with all the electrons."}, "notes": ["Sites are numbered by element in the order of the structure's list, and are given only where an element's atoms differ by 0.05 e or more.", "A Bader charge is not an oxidation state: in a salt it's usually smaller, and in an alloy it also counts how the atoms share the space.", "Our own script averages the atoms' charges, and gives any maximum of the density on a bond between two like atoms of a non-metal or metalloid to those atoms.", "Electrons between the atoms, as in an electride, count as an atom's unless the density has a maximum there."], "values": {"mean_charges_e": {"Sr": 1.38, "Cu": -0.13, "Zn": 0.03, "Ge": -0.68}, "charges_of_unlike_sites_e": {"Zn1": 0.15, "Zn2": -0.03, "Ge1": -0.53, "Ge2": -0.52, "Ge3": -0.83}, "mean_basin_volumes_Å3": {"Sr": 18.6, "Cu": 16.3, "Zn": 16.6, "Ge": 23.5}}, "structure": {"cell": {"a": 4.315, "c": 10.593}, "sites": [["Sr", "2g", 0, 0.5, 0.2436], ["Cu", "1a", 0, 0, 0], ["Zn", "1b", 0.5, 0.5, 0], ["Zn", "2g", 0, 0.5, 0.6374], ["Ge", "1c", 0.5, 0.5, 0.5], ["Ge", "1d", 0, 0, 0.5], ["Ge", "2g", 0, 0.5, 0.8725]], "relaxed_in": "r²SCAN", "starting_structure": "a calculated one from the Alexandria database"}, "ground_state": {"method": "r²SCAN", "program": "our DFT code", "energy_above_hull_meV_per_atom": 28, "magnetic_order": "none"}, "run_times": {"this_property": ["Our DFT code, r²SCAN single point with Bader charges (10 atoms, 432 k-points): 46 s on 4 vCPUs (AMD EPYC)."]}}